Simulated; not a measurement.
{"formula": "Zr4InC2As", "space_group": "P-6m2", "property": "electric field gradients and quadrupole couplings", "method": {"name": "r²SCAN", "program": "dft", "known_error": "In our tests on 74 crystals, 83 quadrupole couplings of various elements lay typically 10% from the measured ones, and within 25% four times in five, though small ones can be far off."}, "notes": ["The gradients are for atoms at rest. Vzz is the tensor's principal value of largest size. A coupling is the size of eQVzz/h, for the isotope's tabulated quadrupole moment Q (Stone, IAEA, INDC(NDS)-0833, 2021). A site's number counts its element's sites in the structure's order.", "Spin–orbit coupling is left out, which can move the gradients at and beside In. In our tests it moved some heavy elements' by next to nothing, and Bi's in Bi₂Se₃ by over half.", "At Zr1, Zr2, In and C, a coarser mesh of k-points may change the gradient by up to a quarter, or by 0.04 × 10²¹ V/m² where it is small."], "structure": {"cell": {"a": 3.419, "c": 13.814}, "sites": [["Zr", "2g", 0, 0, 0.3609], ["Zr", "2h", "1/3", "2/3", 0.1804], ["In", "1a", 0, 0, 0], ["C", "2i", "2/3", "1/3", 0.2684], ["As", "1d", "1/3", "2/3", 0.5]], "relaxed_in": "r²SCAN", "starting_structure": "a calculated one from the Open Quantum Materials Database"}, "values": {"sites": {"Zr1": {"Vzz_1e21_V_per_m2": -0.54, "asymmetry": 0.0, "isotope": "91Zr", "quadrupole_coupling_size_MHz": 2.29, "highest_NQR_line_MHz": 0.687}, "Zr2": {"Vzz_1e21_V_per_m2": 4.03, "asymmetry": 0.0, "isotope": "91Zr", "quadrupole_coupling_size_MHz": 17.2, "highest_NQR_line_MHz": 5.15}, "In": {"Vzz_1e21_V_per_m2": -26.9, "asymmetry": 0.0, "isotope": "115In", "quadrupole_coupling_size_MHz": 503, "highest_NQR_line_MHz": 83.8}, "C": {"Vzz_1e21_V_per_m2": 0.17, "asymmetry": 0.0}, "As": {"Vzz_1e21_V_per_m2": -4.91, "asymmetry": 0.0, "Vzz_axis": "along c", "isotope": "75As", "quadrupole_coupling_size_MHz": 36.9, "highest_NQR_line_MHz": 18.5}}}, "ground_state": {"method": "r²SCAN", "program": "dft", "energy_above_hull_meV_per_atom": 48, "magnetic_order": "none"}, "notes_on_the_results": {"notes": ["By Löwdin's projections, As's p orbital along the axis of Vzz holds 1.34 electrons, and the two across it 1.26 each on average. These counts move charge from anions to cations, so they compare only between sites with like neighbours, and to about 0.03 electron. In our tests an imbalance of under 0.2 electron followed the gradient poorly."]}, "run_times": {"this_property": ["r²SCAN single point with electric field gradients (8 atoms, 3,456 k-points): 15 s on 16 vCPUs (AMD EPYC).", "r²SCAN single point with electric field gradients (8 atoms, 1,805 k-points): 20 s on 4 vCPUs (AMD EPYC).", "r²SCAN single point (8 atoms, 900 k-points): 27 s on 4 vCPUs (AMD EPYC).", "Together these used 7.1 vCPU-minutes."]}}